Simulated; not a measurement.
{"formula": "SrMg6Si2", "space_group": "P4/mmm", "property": "optical response and colour of a metal", "method": {"name": "r²SCAN", "program": "dft", "known_error": "In our tests on 21 metals, its reflectance near 633 nm missed the measured one by 4 percentage points in the median, but by 19 to 28 in copper, TiN and AuAl₂, and in an earlier test by 38 in VN."}, "notes": ["The spectrum is that of independent particles, without local fields or spin–orbit coupling. The free electrons' damping isn't calculated, but taken as 0.1 eV. The transitions between bands are smeared by 0.1 eV, and their lifetimes, which would smooth peaks and dips, are left out.", "A reflectance is a flat surface's at normal incidence, and the colour is that of its mirror reflection in daylight. They and ε are means over polarisations. The film is free-standing and has that mean ε, and the sunlight is AM1.5G. The sphere is far smaller than the wavelength, and a value for a range is a mean over photon energy.", "The lowest plasmon is taken as the first energy at which ε₁ rises through zero with an ε₂ under 2, or under 5 if that zero is sharp. The strongest peak of energy loss can lie far higher. Over 8 eV ε₁ often grazes zero, so the plasmon can be many eV wide, and another zero could have counted. Its energy hasn't been tested against measurement."], "values": {"unscreened_plasma_energy_of_free_electrons_eV": 4.73, "least_unscreened_plasma_energy_over_polarisations_eV": 4.5, "polarisation_of_plasmon_and_onset": "along c", "lowest_plasmon_eV": 12.19, "interband_onset_eV": null, "reflectance_percent": {"450 nm": 67, "550 nm": 69, "633 nm": 64, "650 nm": 63}, "permittivity_at_633_nm": {"ε1": -4.2, "ε2": 32}, "interband_ε2": {"0.5 eV": 45, "0.75 eV": 28, "1 eV": 29, "1.25 eV": 26, "1.5 eV": 26, "2 eV": 32, "3 eV": 10, "5 eV": 2.7}, "plasmonic_quality_−ε1/ε2_at_633_nm": 0.13, "colour_CIELAB": {"L*": 86, "a*": -3, "b*": 1, "C*": 3}, "sunlight_absorbed_by_an_opaque_piece_percent": 36, "daylight_through_a_10_nm_film_percent": 16, "width_of_hyperbolic_range_eV": 0.0, "absorption_of_a_small_sphere_in_water_um2_per_um3": {"400 to 700 nm": 13, "700 to 1350 nm": 4.9}, "mean_interband_ε2_from_800_to_2500_nm": 30}, "structure": {"cell": {"a": 4.445, "c": 10.299}, "sites": [["Sr", "1a", 0, 0, 0], ["Mg", "1b", 0, 0, 0.5], ["Mg", "1d", 0.5, 0.5, 0.5], ["Mg", "4i", 0, 0.5, 0.2757], ["Si", "2h", 0.5, 0.5, 0.1197]], "relaxed_in": "r²SCAN", "starting_structure": "a calculated one from the Alexandria database"}, "ground_state": {"method": "r²SCAN", "program": "dft", "energy_above_hull_meV_per_atom": 35, "magnetic_order": "none"}, "notes_on_the_results": {"notes": ["The free electrons' plasma energy is 4.73 eV (4.5 across c and 5.2 along c). The plasmon is given for light polarised along c, where the crystal conducts best. With the transitions between bands, the lowest plasmon lies at 12.19 eV, where that polarisation's ε₁ rises through zero and ε₂, with the free electrons' part, is 0.13.", "Up to 8 eV, the mean ε₂ of the transitions between bands has a local peak of 32 at 2.0 eV. For light polarised along c, the ε₂ of the transitions between bands is already over 1 at 0.3 eV, the lowest energy that is looked at, so no onset is given. A clear window, in which it stays under 1 just above the plasmon, is looked for only where the plasmon lies under 5 eV.", "At 633 nm, depending on the polarisation, it reflects 62% across c and 67% along c, a contrast of 6 points by the unrounded values.", "The absorption of a small sphere of it in water has no strong, clear peak between 0.5 and 5 eV, but rises to 183 μm² per μm³ by 5 eV. The sphere's plasmon needs ε₁ near −3.5 and a small ε₂.", "From 0.99 eV to 1.94 eV, ε₁ is negative for one polarisation and positive for another. But to count as hyperbolic it has to be larger in size than ε₂ in both, and no such range is 0.05 eV wide. Within that stretch it comes nearest at 1.72 eV, where ε is 7.3 + 26i across c and −9.5 + 35i along c."]}, "run_times": {"this_property": ["r²SCAN single point with independent-particle optics (9 atoms, 294 k-points, 147-point k-mesh for the optics, 104 bands, k·p interpolation between the k-points): 45 s on 4 vCPUs (AMD EPYC)."]}}